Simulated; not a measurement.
{"formula": "SrLaAuTe2S", "space_group": "Cmcm", "property": "electric field gradients and quadrupole couplings", "method": {"name": "r²SCAN+rVV10", "program": "dft", "known_error": "These runs use's own PAW data, which differ from the ground state's."}, "notes": ["The gradients are for atoms at rest. Vzz is the tensor's principal value of largest size. A coupling is the size of eQVzz/h, for the isotope's tabulated quadrupole moment Q (Stone, IAEA, INDC(NDS)-0833, 2021).", "Spin–orbit coupling is left out, which can move the gradients at and beside Au and Te. In our tests it moved some heavy elements' by next to nothing, and Bi's in Bi₂Se₃ by over half.", "The remaining notes are on the crystal's structure and ground state.", "Without spin–orbit coupling, a narrow gap in r²SCAN+rVV10 of a compound of Sb, Te, Hg or Tl can be too wide as well as too narrow.", "With spin–orbit coupling a gap in r²SCAN+rVV10 is usually too narrow, so it needn't be nearer the real one than the gap without."], "caution": "Some of these results are doubtful; see the notes after them.", "values": {"sites": {"Sr": {"Vzz_1e21_V_per_m2": -1.67, "asymmetry": 0.3, "isotope": "87Sr", "quadrupole_coupling_size_MHz": 12.3, "highest_NQR_line_MHz": 2.03}, "La": {"Vzz_1e21_V_per_m2": -4.53, "asymmetry": 0.12, "isotope": "139La", "quadrupole_coupling_size_MHz": 22.6, "highest_NQR_line_MHz": 4.83}, "Au": {"Vzz_1e21_V_per_m2": -7.8, "asymmetry": 0.34, "Vzz_axis": "along c", "isotope": "197Au", "quadrupole_coupling_size_MHz": 103, "highest_NQR_line_MHz": 52.6}, "Te": {"Vzz_1e21_V_per_m2": 29.0, "asymmetry": 0.14}, "S": {"Vzz_1e21_V_per_m2": 8.28, "asymmetry": 0.84, "isotope": "33S", "quadrupole_coupling_size_MHz": 13.9, "highest_NQR_line_MHz": 7.73}}}, "structure": {"cell": {"a": 4.384, "b": 14.563, "c": 10.844}, "sites": [["Sr", "4c", 0, 0.2769, 0.25], ["La", "4a", 0, 0, 0], ["Au", "4c", 0, 0.5228, 0.25], ["Te", "8f", 0, 0.346, 0.5662], ["S", "4c", 0, 0.923, 0.25]], "relaxed_in": "r²SCAN+rVV10", "starting_structure": "a calculated one from the Open Quantum Materials Database"}, "ground_state": {"method": "r²SCAN+rVV10", "program": "dft", "energy_above_hull_meV_per_atom": 98, "magnetic_order": "none"}, "notes_on_the_results": {"notes": ["By Löwdin's projections in the DFT code, Au's d orbitals hold 9.73 electrons, and dxy + dx²−y² − (dxz + dyz)/2 − dz² is +0.03, with z along the axis of Vzz. These counts move charge from anions to cations, so they compare only between sites with like neighbours, and to about 0.03 electron. A positive imbalance makes Vzz more positive, but uneven p orbitals, which aren't counted, often outweigh it.", "The gradient at Au is less sure than the known error says. Those of linear gold(I) were 11 to 38% too small, and those of square-planar gold(III) up to 1.9 mm/s off, most of all where the measured one is near zero.", "Where the asymmetry is near 1, Vzz's sign and axis say little."]}, "run_times": {"this_property": ["r²SCAN+rVV10 single point with electric field gradients (12 atoms, 120 k-points): 52 s on 4 vCPUs (Intel Xeon).", "r²SCAN+rVV10 single point (12 atoms, 120 k-points): 35 s on 4 vCPUs (AMD EPYC).", "Together these used 5.8 vCPU-minutes."]}}